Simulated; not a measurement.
{"material": "amorphous MgO on Ge", "family": "amorphous insulators on silicon, germanium and other cubic channels", "design": {"channel": "Ge", "host": "Mg", "guest": null, "share": 0.3, "nitrogen": 0}, "what": "one periodic stack of amorphous MgO and Ge(001), with two interfaces", "formula": "Mg80Ge88O96", "method": "A stack is periodic, with two abrupt interfaces on Ge(001), and has no native oxide, interlayer, hydrogen or fixed charge. The insulator has just enough extra anions to take the electrons of the faces' cut bonds. The insulator was melted and quenched between the faces by the learned potential PET-MAD, with every mass set to 25 u, under restraints that keep the channel whole, its back bonds free of anions, the anions apart and the film unpolarised. Then r²SCAN relaxed it for up to about eight steps at one k-point, with the channel's inner planes held, and lined up the two sides by the potentials at their atoms. The insulator's edges are medians over 6 cells of the glass alone, which PET-MAD quenched and r²SCAN relaxed. They are from PBE0 with 1/ε∞ of exact exchange, in one snapshot of PET-MAD's zero-point and 300 K vibrations. The channel's edges are HSE06's at r²SCAN's lattice, with the valence edge raised as spin–orbit coupling raises r²SCAN's. The code is our DFT code, but for the channel's lattice and spin–orbit shift and the glass's ε∞, which are VASP's.", "check_against_measurements": {"summary": "This method failed its check, against internal photoemission from one group on 12 channels and photoemission from seven groups on silicon. Between channels, a change in the insulator's conduction edge over the channel's valence edge was 0.68 eV off (root mean square), where 0.5 was allowed and predicting no change gives 0.70. A change of insulator was 0.69 eV off for electrons, against 0.64, and 0.87 for holes, against 0.92. Without silica, both were about twice as far off as predicting no change. Against internal photoemission, the conduction edges of insulators other than silica lay 0.5 eV too low on silicon, on average, and 0.5 eV too high on germanium. Barriers for holes were 0.7 eV too high on average, and Al₂O₃'s and HfO₂'s on silicon 0.9 to 2.3 eV too high. Nine of the alloy channels weren't compared, SiGe among them. The channel's gap, which the barrier for electrons subtracts, is unchecked, as are the density, the permittivity and the bonds.", "properties": {}}, "caveats": ["The potential feels no long-range field, and it sets where the ions near the interface end up, and so the interface's dipole. Melting eight pairs again in r²SCAN moved their mean barriers by up to 0.7 eV, and the standard errors leave that out.", "A stack has a gap if r²SCAN gives it over 0.3 eV at its one k-point. The others are averaged in, and the mean is unsound if they are the majority.", "By our own rule, a cell is partly crystallised if its cations' strongest Bragg peak is over half a perfect crystal's. Glassy ones have 0.15 to 0.4 of it, and some lie between.", "The hybrid's gaps of these glasses can miss those of real films by about 2 eV either way. Silica's is 9.9 eV against a measured 8.9 (Afanas'ev and Stesmans, 2000)."], "this_stack": {"electron_barrier_ev": 2.245, "hole_barrier_ev": 2.797, "r2scan_gap_at_one_k_point_ev": 0.727}, "mean_of_all_stacks": {"electron_barrier_ev": 2.415, "hole_barrier_ev": 2.627, "percent_with_a_gap": 100.0}, "partly_crystallised": false, "strongest_bragg_peak_of_the_cations": 0.18, "mean_atom_of_the_channel_faces": {"bonds_to_insulator_anions": 2.125, "bonds_to_insulator_cations": 0.375, "bonds_along_the_face": 0.0, "share_with_under_four_bonds": 0.0}, "largest_force_left_ev_angstrom": 0.099, "quench_ps": 14.1, "structure_from_learned_potential": {"lattice_angstrom": [[11.361, 0.0, 0.0], [0.0, 11.361, 0.0], [0.0, 0.0, 32.432]], "sites_fractional": [["Ge", 0.99, 0.9699, 0.4464], ["Ge", 0.2395, 0.2939, 0.4371], ["Ge", 0.9759, 0.5133, 0.448], ["Ge", 0.2684, 0.7662, 0.4306], ["Ge", 0.4887, 0.9845, 0.4355], ["Ge", 0.7772, 0.2667, 0.4417], ["Ge", 0.4697, 0.4924, 0.4413], ["Ge", 0.7592, 0.7818, 0.4402], ["Ge", 0.1055, 0.4001, 0.3919], ["Ge", 0.3658, 0.1382, 0.4003], ["Ge", 0.1228, 0.8815, 0.394], ["Ge", 0.3767, 0.6222, 0.3893], ["Ge", 0.6249, 0.377, 0.4009], ["Ge", 0.8885, 0.1213, 0.3993], ["Ge", 0.6301, 0.8842, 0.3912], ["Ge", 0.8711, 0.6382, 0.3972], ["Ge", 0.0031, 0.2507, 0.3515], ["Ge", 0.2518, 0.0084, 0.3522], ["Ge", 0.001, 0.7507, 0.3512], ["Ge", 0.2475, 0.4991, 0.3483], ["Ge", 0.5006, 0.2512, 0.3541], ["Ge", 0.7582, 0.0085, 0.3512], ["Ge", 0.5053, 0.7525, 0.3496], ["Ge", 0.7493, 0.5034, 0.3538], ["Ge", 0.125, 0.125, 0.3065], ["Ge", 0.375, 0.375, 0.3065], ["Ge", 0.125, 0.625, 0.3065], ["Ge", 0.375, 0.875, 0.3065], ["Ge", 0.625, 0.125, 0.3065], ["Ge", 0.875, 0.375, 0.3065], ["Ge", 0.625, 0.625, 0.3065], ["Ge", 0.875, 0.875, 0.3065], ["Ge", 0.0, 0.0, 0.2627], ["Ge", 0.25, 0.25, 0.2627], ["Ge", 0.0, 0.5, 0.2627], ["Ge", 0.25, 0.75, 0.2627], ["Ge", 0.5, 0.0, 0.2627], ["Ge", 0.75, 0.25, 0.2627], ["Ge", 0.5, 0.5, 0.2627], ["Ge", 0.75, 0.75, 0.2627], ["Ge", 0.125, 0.375, 0.2189], ["Ge", 0.375, 0.125, 0.2189], ["Ge", 0.125, 0.875, 0.2189], ["Ge", 0.375, 0.625, 0.2189], ["Ge", 0.625, 0.375, 0.2189], ["Ge", 0.875, 0.125, 0.2189], ["Ge", 0.625, 0.875, 0.2189], ["Ge", 0.875, 0.625, 0.2189], ["Ge", 0.0, 0.25, 0.1751], ["Ge", 0.25, 0.0, 0.1751], ["Ge", 0.0, 0.75, 0.1751], ["Ge", 0.25, 0.5, 0.1751], ["Ge", 0.5, 0.25, 0.1751], ["Ge", 0.75, 0.0, 0.1751], ["Ge", 0.5, 0.75, 0.1751], ["Ge", 0.75, 0.5, 0.1751], ["Ge", 0.125, 0.125, 0.1314], ["Ge", 0.375, 0.375, 0.1314], ["Ge", 0.125, 0.625, 0.1314], ["Ge", 0.375, 0.875, 0.1314], ["Ge", 0.625, 0.125, 0.1314], ["Ge", 0.875, 0.375, 0.1314], ["Ge", 0.625, 0.625, 0.1314], ["Ge", 0.875, 0.875, 0.1314], ["Ge", 0.0074, 0.9899, 0.0894], ["Ge", 0.2537, 0.2489, 0.0871], ["Ge", 0.0044, 0.4972, 0.0846], ["Ge", 0.2576, 0.7429, 0.0855], ["Ge", 0.5037, 0.9946, 0.0894], ["Ge", 0.7563, 0.2454, 0.0865], ["Ge", 0.5009, 0.4961, 0.0869], ["Ge", 0.7587, 0.7466, 0.087], ["Ge", 0.1396, 0.3777, 0.0406], ["Ge", 0.3795, 0.115, 0.0466], ["Ge", 0.124, 0.8633, 0.0438], ["Ge", 0.3823, 0.617, 0.0395], ["Ge", 0.6197, 0.3643, 0.0438], ["Ge", 0.8926, 0.116, 0.0466], ["Ge", 0.6309, 0.8742, 0.0471], ["Ge", 0.8818, 0.624, 0.0395], ["Ge", 0.0395, 0.2195, 0.0038], ["Ge", 0.2399, 0.0034, 0.0048], ["Ge", 0.0348, 0.7241, 0.9939], ["Ge", 0.2731, 0.4844, 0.9911], ["Ge", 0.4842, 0.2429, 0.9981], ["Ge", 0.744, 0.014, 0.0058], ["Ge", 0.5341, 0.7316, 0.0019], ["Ge", 0.7288, 0.5103, 0.0034], ["O", 0.1614, 0.2482, 0.4803], ["O", 0.5545, 0.9984, 0.4848], ["O", 0.1933, 0.2212, 0.7224], ["O", 0.4034, 0.5836, 0.8384], ["O", 0.9418, 0.9168, 0.6046], ["Mg", 0.1782, 0.6371, 0.925], ["O", 0.7388, 0.212, 0.9034], ["O", 0.7156, 0.9014, 0.6495], ["O", 0.542, 0.1608, 0.5516], ["Mg", 0.6255, 0.1094, 0.927], ["Mg", 0.4555, 0.9808, 0.5361], ["Mg", 0.9628, 0.9817, 0.5487], ["O", 0.6383, 0.6244, 0.9794], ["O", 0.8632, 0.988, 0.8231], ["Mg", 0.2719, 0.4434, 0.6858], ["O", 0.7806, 0.3048, 0.7127], ["O", 0.2827, 0.499, 0.9344], ["O", 0.3903, 0.1358, 0.621], ["Mg", 0.8329, 0.1165, 0.7868], ["Mg", 0.3937, 0.3459, 0.9214], ["Mg", 0.0196, 0.0202, 0.6429], ["Mg", 0.2852, 0.2157, 0.8402], ["O", 0.5111, 0.8084, 0.9561], ["O", 0.7451, 0.2424, 0.4952], ["Mg", 0.5153, 0.3189, 0.6456], ["Mg", 0.5055, 0.5788, 0.6379], ["O", 0.3955, 0.814, 0.5313], ["Mg", 0.7958, 0.7073, 0.7687], ["Mg", 0.7965, 0.2679, 0.9544], ["Mg", 0.5928, 0.8394, 0.6907], ["Mg", 0.4337, 0.6072, 0.9003], ["O", 0.3785, 0.8344, 0.8153], ["Mg", 0.2579, 0.9732, 0.8231], ["O", 0.2134, 0.7192, 0.479], ["Mg", 0.776, 0.3926, 0.7719], ["Mg", 0.3461, 0.2668, 0.7446], ["Mg", 0.8219, 0.9128, 0.6983], ["Mg", 0.7921, 0.2794, 0.6468], ["O", 0.5025, 0.7455, 0.6546], ["O", 0.2334, 0.259, 0.9031], ["O", 0.2071, 0.3657, 0.8248], ["O", 0.8066, 0.6732, 0.582], ["Mg", 0.1477, 0.0978, 0.7641], ["Mg", 0.0432, 0.2753, 0.8156], ["Mg", 0.754, 0.6757, 0.8531], ["Mg", 0.9519, 0.5054, 0.8416], ["O", 0.0362, 0.7849, 0.9407], ["O", 0.3262, 0.5646, 0.6415], ["O", 0.6744, 0.7849, 0.8115], ["O", 0.5543, 0.9248, 0.5844], ["O", 0.2323, 0.2945, 0.5605], ["Mg", 0.2264, 0.8558, 0.525], ["O", 0.458, 0.5782, 0.4895], ["Mg", 0.4984, 0.7549, 0.4903], ["O", 0.7713, 0.9309, 0.9607], ["O", 0.9854, 0.9684, 0.6989], ["Mg", 0.5128, 0.4199, 0.7319], ["O", 0.9722, 0.4184, 0.786], ["Mg", 0.9806, 0.7248, 0.8777], ["O", 0.6317, 0.1884, 0.6501], ["Mg", 0.1502, 0.4091, 0.8822], ["O", 0.1068, 0.502, 0.4793], ["Mg", 0.2845, 0.5019, 0.8003], ["Mg", 0.7553, 0.6413, 0.5256], ["Mg", 0.8815, 0.2196, 0.5608], ["Mg", 0.7549, 0.4766, 0.6916], ["O", 0.9676, 0.2507, 0.9576], ["O", 0.987, 0.1832, 0.761], ["O", 0.033, 0.1403, 0.5606], ["Mg", 0.9579, 0.7493, 0.5972], ["O", 0.4008, 0.8502, 0.4464], ["O", 0.5859, 0.9654, 0.8932], ["O", 0.4664, 0.1828, 0.9455], ["O", 0.2855, 0.8244, 0.6126], ["O", 0.9556, 0.3863, 0.5506], ["O", 0.0858, 0.7771, 0.5515], ["O", 0.1686, 0.3639, 0.6394], ["O", 0.6722, 0.7344, 0.4826], ["Mg", 0.9653, 0.5527, 0.7478], ["Mg", 0.1615, 0.124, 0.5212], ["O", 0.2842, 0.9574, 0.9544], ["O", 0.0122, 0.7182, 0.7421], ["Mg", 0.1888, 0.6844, 0.5929], ["O", 0.3342, 0.0173, 0.8783], ["O", 0.5931, 0.4179, 0.7878], ["O", 0.4652, 0.2483, 0.8466], ["O", 0.7254, 0.8058, 0.7281], ["O", 0.7641, 0.4372, 0.9575], ["Mg", 0.4113, 0.8856, 0.9152], ["Mg", 0.1645, 0.8968, 0.9102], ["O", 0.0332, 0.0191, 0.9068], ["Mg", 0.5505, 0.0801, 0.6116], ["O", 0.3422, 0.4549, 0.7461], ["O", 0.0995, 0.4897, 0.7118], ["Mg", 0.6722, 0.0915, 0.5184], ["Mg", 0.8001, 0.0146, 0.6141], ["O", 0.7846, 0.4991, 0.8657], ["Mg", 0.0416, 0.4893, 0.6523], ["O", 0.9129, 0.6748, 0.8214], ["Mg", 0.6707, 0.5157, 0.9122], ["O", 0.5223, 0.2191, 0.7457], ["Mg", 0.6238, 0.3178, 0.557], ["O", 0.4954, 0.9158, 0.7354], ["O", 0.2512, 0.7672, 0.7115], ["Mg", 0.0155, 0.9964, 0.8463], ["Mg", 0.7191, 0.9346, 0.8477], ["Mg", 0.4737, 0.0629, 0.764], ["O", 0.6829, 0.4783, 0.5314], ["O", 0.5973, 0.6813, 0.886], ["O", 0.1084, 0.8385, 0.8531], ["Mg", 0.8297, 0.4132, 0.5103], ["O", 0.7625, 0.3165, 0.5889], ["O", 0.0766, 0.5735, 0.8817], ["Mg", 0.2781, 0.4418, 0.5958], ["Mg", 0.2693, 0.7199, 0.8416], ["Mg", 0.1167, 0.2336, 0.6019], ["O", 0.5149, 0.4526, 0.9019], ["O", 0.8678, 0.8786, 0.4635], ["O", 0.8738, 0.4465, 0.6494], ["Mg", 0.3316, 0.7344, 0.6617], ["Mg", 0.1146, 0.3766, 0.525], ["O", 0.1451, 0.6181, 0.9841], ["O", 0.599, 0.0428, 0.8076], ["O", 0.1582, 0.1275, 0.9831], ["Mg", 0.2685, 0.205, 0.6645], ["O", 0.7608, 0.0538, 0.7337], ["Mg", 0.8404, 0.4794, 0.5917], ["Mg", 0.0654, 0.6398, 0.5172], ["Mg", 0.3024, 0.1184, 0.9278], ["O", 0.9897, 0.3248, 0.8704], ["O", 0.9023, 0.5852, 0.4949], ["Mg", 0.5965, 0.2408, 0.8024], ["O", 0.3429, 0.4057, 0.4594], ["Mg", 0.809, 0.316, 0.8647], ["O", 0.0564, 0.6373, 0.6254], ["O", 0.5515, 0.6551, 0.583], ["O", 0.1269, 0.1185, 0.8295], ["O", 0.8874, 0.3791, 0.4543], ["O", 0.7969, 0.5498, 0.7436], ["Mg", 0.0524, 0.1935, 0.9071], ["Mg", 0.0595, 0.7618, 0.7983], ["Mg", 0.0652, 0.3315, 0.7369], ["O", 0.1648, 0.0958, 0.636], ["Mg", 0.2773, 0.5557, 0.4943], ["O", 0.6809, 0.1458, 0.9847], ["Mg", 0.9072, 0.1332, 0.709], ["O", 0.3883, 0.3155, 0.6843], ["Mg", 0.279, 0.0017, 0.6064], ["Mg", 0.6556, 0.9172, 0.767], ["O", 0.286, 0.0249, 0.5442], ["Mg", 0.1753, 0.6329, 0.7355], ["Mg", 0.443, 0.7905, 0.5888], ["O", 0.3809, 0.3587, 0.9845], ["Mg", 0.4891, 0.0676, 0.8537], ["O", 0.4718, 0.3899, 0.5844], ["Mg", 0.5086, 0.4318, 0.841], ["Mg", 0.6671, 0.7812, 0.6058], ["O", 0.7681, 0.2582, 0.8102], ["Mg", 0.3862, 0.2246, 0.5684], ["O", 0.0637, 0.9886, 0.494], ["O", 0.5865, 0.4653, 0.6756], ["Mg", 0.6576, 0.1804, 0.71], ["O", 0.1904, 0.6447, 0.795], ["O", 0.3263, 0.1123, 0.7876], ["O", 0.2164, 0.5499, 0.5509], ["O", 0.1691, 0.9218, 0.7707], ["Mg", 0.6617, 0.8188, 0.9227], ["Mg", 0.5235, 0.5286, 0.5466], ["O", 0.8019, 0.0601, 0.5548], ["Mg", 0.0962, 0.8558, 0.7197], ["Mg", 0.9096, 0.9149, 0.9274], ["Mg", 0.5161, 0.7291, 0.8293], ["Mg", 0.3389, 0.847, 0.7552], ["O", 0.302, 0.7454, 0.9023], ["O", 0.8916, 0.1392, 0.6476], ["O", 0.8194, 0.8069, 0.8905]]}, "structure_after_r2scan": {"lattice_angstrom": [[11.361, 0.0, 0.0], [0.0, 11.361, 0.0], [0.0, 0.0, 32.432]], "sites_fractional": [["Ge", 0.9842, 0.969, 0.4445], ["Ge", 0.235, 0.292, 0.4357], ["Ge", 0.9674, 0.5115, 0.4463], ["Ge", 0.2631, 0.7659, 0.4294], ["Ge", 0.4821, 0.9835, 0.4341], ["Ge", 0.7699, 0.2653, 0.4394], ["Ge", 0.4633, 0.491, 0.4396], ["Ge", 0.7522, 0.7823, 0.4384], ["Ge", 0.1014, 0.3986, 0.3912], ["Ge", 0.3607, 0.1367, 0.3998], ["Ge", 0.1187, 0.8806, 0.3929], ["Ge", 0.3716, 0.6219, 0.3888], ["Ge", 0.6198, 0.3758, 0.3994], ["Ge", 0.8848, 0.122, 0.3989], ["Ge", 0.6247, 0.8861, 0.39], ["Ge", 0.8661, 0.6377, 0.3968], ["Ge", 0.0012, 0.2496, 0.3505], ["Ge", 0.2496, 0.0062, 0.3512], ["Ge", 0.9981, 0.7484, 0.3503], ["Ge", 0.2448, 0.4959, 0.3476], ["Ge", 0.4966, 0.2483, 0.353], ["Ge", 0.757, 0.0077, 0.3502], ["Ge", 0.5026, 0.7509, 0.3491], ["Ge", 0.7472, 0.5018, 0.3528], ["Ge", 0.125, 0.125, 0.3065], ["Ge", 0.375, 0.375, 0.3065], ["Ge", 0.125, 0.625, 0.3065], ["Ge", 0.375, 0.875, 0.3065], ["Ge", 0.625, 0.125, 0.3065], ["Ge", 0.875, 0.375, 0.3065], ["Ge", 0.625, 0.625, 0.3065], ["Ge", 0.875, 0.875, 0.3065], ["Ge", 0.0, 0.0, 0.2627], ["Ge", 0.25, 0.25, 0.2627], ["Ge", 0.0, 0.5, 0.2627], ["Ge", 0.25, 0.75, 0.2627], ["Ge", 0.5, 0.0, 0.2627], ["Ge", 0.75, 0.25, 0.2627], ["Ge", 0.5, 0.5, 0.2627], ["Ge", 0.75, 0.75, 0.2627], ["Ge", 0.125, 0.375, 0.2189], ["Ge", 0.375, 0.125, 0.2189], ["Ge", 0.125, 0.875, 0.2189], ["Ge", 0.375, 0.625, 0.2189], ["Ge", 0.625, 0.375, 0.2189], ["Ge", 0.875, 0.125, 0.2189], ["Ge", 0.625, 0.875, 0.2189], ["Ge", 0.875, 0.625, 0.2189], ["Ge", 0.0, 0.25, 0.1751], ["Ge", 0.25, 0.0, 0.1751], ["Ge", 0.0, 0.75, 0.1751], ["Ge", 0.25, 0.5, 0.1751], ["Ge", 0.5, 0.25, 0.1751], ["Ge", 0.75, 0.0, 0.1751], ["Ge", 0.5, 0.75, 0.1751], ["Ge", 0.75, 0.5, 0.1751], ["Ge", 0.125, 0.125, 0.1314], ["Ge", 0.375, 0.375, 0.1314], ["Ge", 0.125, 0.625, 0.1314], ["Ge", 0.375, 0.875, 0.1314], ["Ge", 0.625, 0.125, 0.1314], ["Ge", 0.875, 0.375, 0.1314], ["Ge", 0.625, 0.625, 0.1314], ["Ge", 0.875, 0.875, 0.1314], ["Ge", 0.0027, 0.994, 0.0894], ["Ge", 0.2502, 0.2515, 0.0868], ["Ge", 0.002, 0.4999, 0.0846], ["Ge", 0.2541, 0.7454, 0.0858], ["Ge", 0.5008, 0.9971, 0.0895], ["Ge", 0.7527, 0.2483, 0.0864], ["Ge", 0.4985, 0.4979, 0.0868], ["Ge", 0.7564, 0.749, 0.087], ["Ge", 0.1334, 0.3793, 0.0398], ["Ge", 0.3756, 0.1173, 0.046], ["Ge", 0.1202, 0.8674, 0.0441], ["Ge", 0.3779, 0.6206, 0.0396], ["Ge", 0.6158, 0.366, 0.0429], ["Ge", 0.8851, 0.1178, 0.0457], ["Ge", 0.6281, 0.8776, 0.0471], ["Ge", 0.8769, 0.6257, 0.0388], ["Ge", 0.0304, 0.2227, 0.003], ["Ge", 0.233, 0.0077, 0.0047], ["Ge", 0.0306, 0.7287, 0.9941], ["Ge", 0.2667, 0.49, 0.9918], ["Ge", 0.4757, 0.247, 0.9978], ["Ge", 0.7365, 0.0169, 0.0044], ["Ge", 0.5277, 0.7375, 0.0022], ["Ge", 0.7216, 0.5146, 0.0027], ["O", 0.1592, 0.2485, 0.4794], ["O", 0.5469, 0.9977, 0.4831], ["O", 0.1831, 0.22, 0.7214], ["O", 0.3894, 0.5829, 0.8375], ["O", 0.9337, 0.9146, 0.6025], ["Mg", 0.1661, 0.6391, 0.9245], ["O", 0.7266, 0.2184, 0.9028], ["O", 0.7065, 0.8989, 0.6475], ["O", 0.5333, 0.1579, 0.5499], ["Mg", 0.6115, 0.1156, 0.925], ["Mg", 0.448, 0.9789, 0.5349], ["Mg", 0.9547, 0.9818, 0.547], ["O", 0.6307, 0.6301, 0.9803], ["O", 0.8505, 0.9891, 0.8228], ["Mg", 0.262, 0.4419, 0.684], ["O", 0.7698, 0.3016, 0.711], ["O", 0.2733, 0.5031, 0.9354], ["O", 0.3816, 0.1307, 0.6197], ["Mg", 0.8222, 0.1147, 0.7851], ["Mg", 0.3797, 0.3496, 0.9216], ["Mg", 0.0095, 0.0178, 0.6415], ["Mg", 0.2726, 0.2155, 0.8387], ["O", 0.5023, 0.8129, 0.9564], ["O", 0.7365, 0.2388, 0.4922], ["Mg", 0.5048, 0.316, 0.6443], ["Mg", 0.496, 0.5772, 0.6365], ["O", 0.3891, 0.8116, 0.5295], ["Mg", 0.781, 0.7048, 0.767], ["Mg", 0.7865, 0.2716, 0.9536], ["Mg", 0.5801, 0.8402, 0.6883], ["Mg", 0.421, 0.6075, 0.8991], ["O", 0.3655, 0.8337, 0.8138], ["Mg", 0.2436, 0.971, 0.8219], ["O", 0.2073, 0.719, 0.4775], ["Mg", 0.7659, 0.3901, 0.7702], ["Mg", 0.3362, 0.2665, 0.7425], ["Mg", 0.8102, 0.909, 0.6971], ["Mg", 0.7812, 0.2777, 0.6449], ["O", 0.4911, 0.7442, 0.6523], ["O", 0.2211, 0.2616, 0.9028], ["O", 0.1955, 0.3653, 0.8232], ["O", 0.799, 0.6695, 0.5796], ["Mg", 0.1358, 0.0971, 0.7629], ["Mg", 0.0301, 0.2751, 0.8141], ["Mg", 0.7423, 0.677, 0.8521], ["Mg", 0.9397, 0.507, 0.8395], ["O", 0.0293, 0.7851, 0.9406], ["O", 0.3157, 0.5633, 0.6391], ["O", 0.6612, 0.7842, 0.8105], ["O", 0.5479, 0.9219, 0.5823], ["O", 0.224, 0.2891, 0.5595], ["Mg", 0.2199, 0.8521, 0.5253], ["O", 0.4517, 0.5765, 0.4874], ["Mg", 0.4924, 0.7531, 0.4888], ["O", 0.7638, 0.9296, 0.9604], ["O", 0.9725, 0.9676, 0.6972], ["Mg", 0.5034, 0.4193, 0.7308], ["O", 0.9606, 0.4185, 0.7845], ["Mg", 0.9705, 0.7257, 0.8755], ["O", 0.6219, 0.1865, 0.6483], ["Mg", 0.1364, 0.4095, 0.8798], ["O", 0.099, 0.5015, 0.4773], ["Mg", 0.2718, 0.5015, 0.7981], ["Mg", 0.7456, 0.6368, 0.5235], ["Mg", 0.8737, 0.2179, 0.5604], ["Mg", 0.7446, 0.4729, 0.6903], ["O", 0.958, 0.2512, 0.9566], ["O", 0.9754, 0.1824, 0.7594], ["O", 0.0244, 0.1392, 0.559], ["Mg", 0.9493, 0.7471, 0.5954], ["O", 0.3972, 0.8479, 0.4442], ["O", 0.5729, 0.9678, 0.8926], ["O", 0.4538, 0.1871, 0.9455], ["O", 0.2758, 0.8208, 0.6096], ["O", 0.9477, 0.3851, 0.5484], ["O", 0.0777, 0.7721, 0.5498], ["O", 0.1581, 0.3616, 0.638], ["O", 0.6659, 0.7343, 0.4808], ["Mg", 0.9535, 0.5519, 0.7459], ["Mg", 0.1546, 0.1248, 0.5206], ["O", 0.2747, 0.9602, 0.9544], ["O", 0.9997, 0.7178, 0.7398], ["Mg", 0.1799, 0.6774, 0.5915], ["O", 0.3191, 0.0152, 0.8777], ["O", 0.5816, 0.4161, 0.7869], ["O", 0.4534, 0.2453, 0.8455], ["O", 0.7107, 0.804, 0.7266], ["O", 0.751, 0.4409, 0.9565], ["Mg", 0.4013, 0.8867, 0.9148], ["Mg", 0.1578, 0.8987, 0.9083], ["O", 0.023, 0.019, 0.9063], ["Mg", 0.5419, 0.0758, 0.6107], ["O", 0.3325, 0.4543, 0.7444], ["O", 0.0893, 0.4884, 0.7103], ["Mg", 0.6641, 0.0897, 0.517], ["Mg", 0.7913, 0.0115, 0.6122], ["O", 0.7727, 0.5002, 0.8642], ["Mg", 0.0312, 0.4861, 0.6511], ["O", 0.901, 0.6761, 0.8198], ["Mg", 0.6576, 0.5148, 0.91], ["O", 0.5113, 0.2173, 0.7441], ["Mg", 0.6141, 0.3153, 0.5556], ["O", 0.4808, 0.9154, 0.7332], ["O", 0.2389, 0.7678, 0.709], ["Mg", 0.0031, 0.9965, 0.8455], ["Mg", 0.7043, 0.9357, 0.8457], ["Mg", 0.4608, 0.062, 0.7623], ["O", 0.6719, 0.4742, 0.5281], ["O", 0.5844, 0.6835, 0.8856], ["O", 0.098, 0.8393, 0.8516], ["Mg", 0.8206, 0.4091, 0.5085], ["O", 0.7536, 0.3159, 0.5868], ["O", 0.066, 0.5746, 0.8807], ["Mg", 0.2699, 0.4366, 0.5945], ["Mg", 0.2565, 0.7183, 0.8403], ["Mg", 0.1069, 0.2307, 0.6009], ["O", 0.5012, 0.4526, 0.9005], ["O", 0.8623, 0.8776, 0.4607], ["O", 0.8634, 0.4445, 0.6481], ["Mg", 0.321, 0.7335, 0.6597], ["Mg", 0.1092, 0.3782, 0.5245], ["O", 0.1393, 0.6213, 0.9846], ["O", 0.5859, 0.0402, 0.806], ["O", 0.1501, 0.131, 0.9836], ["Mg", 0.2588, 0.2008, 0.6635], ["O", 0.7493, 0.0511, 0.7321], ["Mg", 0.8336, 0.4784, 0.5904], ["Mg", 0.0535, 0.6367, 0.5155], ["Mg", 0.2913, 0.1203, 0.9266], ["O", 0.9769, 0.3258, 0.869], ["O", 0.892, 0.5824, 0.4925], ["Mg", 0.5848, 0.2391, 0.8009], ["O", 0.3372, 0.4046, 0.4572], ["Mg", 0.7969, 0.3176, 0.8626], ["O", 0.0454, 0.6325, 0.6231], ["O", 0.544, 0.6522, 0.581], ["O", 0.1137, 0.1191, 0.8287], ["O", 0.8788, 0.3777, 0.452], ["O", 0.7849, 0.5473, 0.7421], ["Mg", 0.0405, 0.1941, 0.905], ["Mg", 0.048, 0.7632, 0.7958], ["Mg", 0.0544, 0.3305, 0.7354], ["O", 0.1549, 0.0926, 0.6346], ["Mg", 0.2693, 0.5552, 0.4924], ["O", 0.6702, 0.1467, 0.9832], ["Mg", 0.895, 0.1327, 0.7069], ["O", 0.377, 0.3136, 0.6823], ["Mg", 0.2693, 0.9989, 0.605], ["Mg", 0.6411, 0.9151, 0.7651], ["O", 0.278, 0.0227, 0.5427], ["Mg", 0.1631, 0.6334, 0.7332], ["Mg", 0.4359, 0.7882, 0.5872], ["O", 0.3751, 0.3651, 0.9851], ["Mg", 0.4735, 0.0647, 0.8513], ["O", 0.4619, 0.3862, 0.5827], ["Mg", 0.4941, 0.4291, 0.8395], ["Mg", 0.6603, 0.7782, 0.6039], ["O", 0.7566, 0.2559, 0.8087], ["Mg", 0.3777, 0.2199, 0.5674], ["O", 0.0556, 0.9896, 0.492], ["O", 0.5764, 0.4629, 0.6739], ["Mg", 0.6465, 0.1776, 0.7084], ["O", 0.1788, 0.6453, 0.7928], ["O", 0.3145, 0.1092, 0.7872], ["O", 0.2079, 0.5429, 0.5488], ["O", 0.1552, 0.9204, 0.7693], ["Mg", 0.6516, 0.8205, 0.9218], ["Mg", 0.5144, 0.5253, 0.5451], ["O", 0.7937, 0.059, 0.5531], ["Mg", 0.0835, 0.856, 0.7179], ["Mg", 0.9011, 0.9126, 0.9267], ["Mg", 0.5027, 0.7287, 0.8281], ["Mg", 0.3251, 0.8466, 0.7536], ["O", 0.2908, 0.7469, 0.9015], ["O", 0.8829, 0.1388, 0.6446], ["O", 0.8097, 0.8051, 0.8901]]}, "definitions": "The barrier for holes is the channel's valence edge less the insulator's, and that for electrons is the insulator's conduction edge less the channel's. By our own rule, the glass's valence edge passes over one filled level for every 20 anions, which in oxides usually puts it 0.2 to 0.7 eV under the highest, and with nitrogen can put it further. Its conduction edge passes over up to as many empty levels that are spread over fewer than ten atoms.", "run_times": ["r²SCAN and HSE06 on the channel's crystal in our DFT code (8 atoms): 44 s on 16 vCPUs (Intel Xeon).", "melt, quench and vibrations of the glass with PET-MAD, 6 runs (132 atoms): 2,167 to 2,276 s each on 4 vCPUs (AMD EPYC).", "r²SCAN relaxation of the glass in our DFT code, 6 runs (132 atoms): 111 to 925 s each on 16 vCPUs (AMD EPYC, Intel Xeon).", "levels of the glass in our DFT code, once with HSE06 and twice with dielectric-dependent PBE0, 6 runs (132 atoms): 323 to 548 s each on 16 vCPUs (AMD EPYC).", "melt and quench of the insulator on the channel with PET-MAD, 10 runs (264 atoms): 1,335 to 1,858 s each on 16 vCPUs (AMD EPYC).", "r²SCAN relaxation of the stack in our DFT code, 10 runs (264 atoms): 199 to 702 s each on 16 vCPUs (AMD EPYC, Intel Xeon)."]}